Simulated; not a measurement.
{"defect": "O in place of N", "place": "in the electrode's outer plane at interface 1", "stack": "amorphous ZrO₂ between TiN(001) electrodes", "series": ["The electrode's outermost N site at interface 1, in a stack of amorphous ZrO₂ between TiN(001) electrodes, by what takes it", "O in place of N, in a stack of amorphous ZrO₂ between TiN(001) electrodes, by its depth"], "model": "The clean cell has 286 atoms and an area of 116 Å², with sides of 10.8 and 10.8 Å. It repeats the electrode and the oxide with no vacuum, so it's a shorted capacitor with two interfaces, whose outer planes of metal are 19.0 Å apart. The electrode is 5 atomic planes of rock-salt TiN(001). It has r²SCAN's lattice. The oxide has its exact formula, with no further oxygen for the electrode. So thin a glass lies partly in layers along the electrodes. The learned potential PET-MAD melted the oxide and cooled it over 19 ps to its bulk's density, with springs that kept the electrode whole and the layers from mixing. r²SCAN took the lowest of 2 such stacks, moved oxygen between its faces and its middle to let out a frozen charge, tried 28 local disturbances on it (none of the last round lowered it by over 0.06 eV), and relaxed its atoms and period. It is one model, and a real interface has many structures. A barrier comes from a straight line through the oxide's inner potentials, extended towards the metal, though in a glass they can bend. ", "method": "Plane-wave PAW DFT, with waves that fade out about a cutoff of 510 eV and end at 561, a shifted 2×2×1 k-mesh and 0.2 eV of Gaussian smearing, extrapolated to none. The meta-GGA r²SCAN relaxed all the atoms. The screened hybrid HSE06, the meta-GGA LAK and the GGA PBEsol are single points on its structures. Each functional's last run had a search for lower electronic states, and a free spin unless a note says otherwise. A hybrid gives the oxide the widest gap of these, and is the least suited to the metal. The learned potential PET-MAD relaxed 11 starts at this site. r²SCAN relaxed 1 of the resulting forms. Before r²SCAN's lowest form was chosen, another learned potential relaxed 64 distortions of the best so far, which gave no new form to try. The lattice is the clean stack's. Every formation energy includes r²SCAN's step to a 4×4×1 mesh, which is +0.02 eV. The oxide's band edges are its bulk's in the same functional, lined up by the potential at its inner atoms. A glass's lie in the tails of its bands. The cell is neutral, so any charge on the defect comes from the electrodes, whose Fermi level sets it. Every value is for this cell's 8.6 × 10¹³ defects per cm², with no correction to a lone defect. Inside the oxide that density favours smaller charges, lowers a positive defect's levels and raises a negative one's. No value has vibrations or temperature.", "known_errors": "Against 10 measured barriers for electrons, in stacks with stoichiometric interfaces, HSE06 was 1.34 eV off on average (42% of their size), mostly too low. That failed our check, as it did no better between like cases than predicting no change. Against 8 measured barriers for electrons, in stacks with oxidised interfaces, HSE06 was 0.80 eV off on average (25% of their size), mostly too low. That failed our check, as it did no better between like cases than predicting no change. A defect's shift of the barrier had the measured sign in 9 of 9 cases in HSE06, as a median over sites, though 7 of those medians were under 0.1 eV. No formation energy or size of a shift was checked. Where this model's barriers differ from a real gate's, a defect inside the oxide can take another charge there, and its energy differs by about its charge times that. In r²SCAN, doubling the cell's area (at one k-point) lowered the formation energies of charged defects inside the oxide by 0.07 to 0.21 eV in HfO₂ (four cases, averaging 3.5% of their mean size) and by 0.4 to 0.5 eV in SiO₂ (three, 23%). It moved two in amorphous Al₂O₃ by −0.1 and +0.7 eV, the second of which had rebuilt the small cell's glass, and two at an interface by up to 0.06 eV. A harder search, from other random starts, agreed within 0.02 eV in 22 of 23 sampled cases, and lowered one O vacancy in a glass by 1.4 eV (23%). Both used only PET-MAD. Further starts from another learned potential lowered 5 of 50 cases by over 0.1 eV, by a median of 0.4 eV (19%) and up to 4.8, and the method says whether this case had those. No search annealed, so a lower form can still be missed, above all in a glass.", "notes": ["In HSE06, LAK, r²SCAN and PBEsol the oxide's inner atoms hold a little charge at the Fermi level, in the tails of the electrode's states or in states of their own.", "In HSE06 the spins of far atoms differ from the clean stack's, which adds noise to that energy."], "conventions": "A formation energy exchanges atoms with O₂ molecules and N₂ molecules. Edges and peaks count from the Fermi level, and the near atoms' places from the defect, with z rising through the oxide from interface 1 to 2. The barrier runs from the Fermi level to the oxide's conduction edge. The bands' shift fades towards a far electrode because the two are shorted. The barrier's shift follows that of the bands back to the nearer interface, and a positive one raises the electrode's effective work function.", "the_site_in_the_clean_stack_in_r²SCAN": [{"atom": "N120", "bonds_angstrom": ["Ti 2.07", "Ti 2.08", "Ti 2.12", "Ti 2.12", "Ti 2.12"], "bader_charge": -1.74}], "formation_energy_eV": {"HSE06": -2.15, "LAK": -2.25, "r²SCAN": -2.21, "PBEsol": -2.11}, "shift_of_that_barrier_eV": {"HSE06": -0.07, "LAK": -0.04, "r²SCAN": -0.04, "PBEsol": -0.04}, "agreement_of_the_functionals": {"formation_energy": "the same sign in all, with a spread of 0.14 eV, or 6% of its mean size", "shift_of_the_barrier": "the same sign in all, with a spread of 0.03 eV"}, "relaxed_structure": {"r²SCAN": {"bonds_angstrom": {"O287": {"Ti100": 2.13, "Ti110": 2.16, "Ti128": 2.16, "Ti124": 2.22, "Ti123": 2.23}}, "largest_move_of_a_host_atom_angstrom": {"within 5 Å": 0.11, "beyond": 0.06}, "near_atoms_angstrom": {"O287": [0.0, 0.0, 0.0], "Ti100": [-0.01, 0.01, -2.13], "Ti110": [0.38, -2.12, -0.02], "Ti128": [-2.12, -0.4, 0.01], "Ti124": [-0.43, 2.18, 0.0], "Ti123": [2.19, 0.38, 0.01], "O268": [1.85, 0.34, 2.14], "O188": [-0.35, 1.82, 2.22], "O235": [-2.01, -0.3, 2.14], "N108": [-1.65, -2.44, -0.07], "N89": [2.07, 0.44, -2.06], "O142": [0.33, -2.13, 2.02], "N98": [-2.07, -0.38, -2.07], "N80": [0.41, -2.04, -2.1], "N90": [-0.41, 2.1, -2.07], "N105": [2.49, -1.63, 0.04], "N112": [1.63, 2.49, 0.17]}}}, "electrons": {"HSE06": {"oxide_edges_nearest_the_defect_in_the_clean_stack_eV": {"valence": -4.07}, "bader_charges": {"O287": -1.45, "Ti100": 1.87, "Ti110": 1.99, "Ti128": 1.99, "Ti124": 1.93, "Ti123": 1.96}, "their_changes_from_the_clean_stack": {"Ti100": 0.02, "Ti110": -0.01, "Ti128": 0.0, "Ti124": 0.0, "Ti123": 0.0}, "spin_on_the_near_atoms_muB": 0.24, "shift_of_the_oxide's_bands_eV_by_distance_from_that_interface": {"5 Å": -0.08, "7 Å": -0.11, "9 Å": -0.14, "12 Å": -0.16, "15 Å": -0.16}}, "LAK": {"oxide_edges_nearest_the_defect_in_the_clean_stack_eV": {"valence": -3.36}, "bader_charges": {"O287": -1.44, "Ti100": 1.89, "Ti110": 2.0, "Ti128": 2.0, "Ti124": 1.95, "Ti123": 1.97}, "their_changes_from_the_clean_stack": {"Ti100": 0.01, "Ti110": -0.01, "Ti128": 0.0, "Ti124": 0.0, "Ti123": 0.0}, "spin_on_the_near_atoms_muB": 0.01, "shift_of_the_oxide's_bands_eV_by_distance_from_that_interface": {"5 Å": -0.04, "7 Å": -0.04, "9 Å": -0.04, "12 Å": -0.03, "15 Å": -0.03}}, "r²SCAN": {"oxide_edges_nearest_the_defect_in_the_clean_stack_eV": {"valence": -3.25}, "bader_charges": {"O287": -1.41, "Ti100": 1.83, "Ti110": 1.94, "Ti128": 1.94, "Ti124": 1.89, "Ti123": 1.91}, "their_changes_from_the_clean_stack": {"Ti100": 0.01, "Ti110": 0.0, "Ti128": 0.0, "Ti124": 0.0, "Ti123": 0.0}, "spin_on_the_near_atoms_muB": 0.01, "shift_of_the_oxide's_bands_eV_by_distance_from_that_interface": {"5 Å": -0.03, "7 Å": -0.03, "9 Å": -0.04, "12 Å": -0.03, "15 Å": -0.03}}, "PBEsol": {"oxide_edges_nearest_the_defect_in_the_clean_stack_eV": {"valence": -2.83}, "bader_charges": {"O287": -1.35, "Ti100": 1.73, "Ti110": 1.84, "Ti128": 1.83, "Ti124": 1.79, "Ti123": 1.81}, "their_changes_from_the_clean_stack": {"Ti100": 0.02, "Ti110": 0.0, "Ti128": 0.0, "Ti124": 0.0, "Ti123": 0.01}, "spin_on_the_near_atoms_muB": 0.0, "shift_of_the_oxide's_bands_eV_by_distance_from_that_interface": {"5 Å": -0.03, "7 Å": -0.03, "9 Å": -0.02, "12 Å": -0.02, "15 Å": -0.02}}}, "run_times": ["search of the defect's forms with the learned potential PET-MAD (286 atoms): 113 s on 16 vCPUs (Intel Xeon).", "relaxation with r²SCAN, 2 runs (286 atoms): 113 to 2,269 s each on 16 vCPUs (AMD EPYC, Intel Xeon).", "single point with r²SCAN, 2 runs (286 atoms): 1,358 to 2,444 s each on 16 vCPUs (AMD EPYC).", "relaxations with a learned potential, and not DFT (286 atoms): 12 s on one shared H100.", "single point with r²SCAN, 2 runs (286 atoms): 563 to 1,244 s each on 32 vCPUs (AMD EPYC).", "single point with HSE06, 2 runs (286 atoms): 397 to 495 s each on one H200.", "single point with LAK, 2 runs (286 atoms): 1,627 to 2,735 s each on 16 vCPUs (AMD EPYC, Intel Xeon).", "single point with PBEsol, 2 runs (286 atoms): 703 to 1,331 s each on 16 vCPUs (AMD EPYC)."]}